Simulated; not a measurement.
{"formula": "BaNp2S4", "space_group": "Cmcm", "property": "plasma frequency and Fermi velocity", "method": {"name": "r²SCAN+rVV10", "program": "The DFT code and BoltzTraP2 26.3.1", "known_error": "In our tests on 28 metals, its plasma frequencies missed the measured ones by 13% in the median and were mostly too high, most of all in the magnets Fe and FeSn, at 1.7 and 2.6 times the measured."}, "notes": ["BoltzTraP2 interpolated the bands from 258 irreducible k-points. The sums over the Fermi surface are at 300 K, without spin–orbit coupling. The plasma frequency is Drude's, unscreened. All electrons are taken to have one mean free path λ, which isn't calculated. Correlations that make electrons heavier are left out.", "In reality an actinide's 5f bands are much changed by spin–orbit coupling and by correlation, which are left out, so these figures are only a rough guide wherever those bands reach the Fermi level.", "These are the figures of the magnetic order that is given, and can change much with that order.", "The remaining notes are on the crystal's structure and ground state.", "A partly filled 5f shell has several states in r²SCAN, and a calculation can end in one that is up to 0.1 eV per atom above the lowest, with another gap and another ranking of the magnetic orders.", "The ground state's moments on neptunium are the spins alone, without the orbital moments that spin–orbit coupling brings. The real moments on neptunium, and their order, may be quite different, or they may vanish.", "r²SCAN puts the filled 5f levels of neptunium too high and the empty ones too low, which can close a gap, and then makes its magnetic order unreliable.", "r²SCAN+rVV10 can give a metal moments that are too large, or that the real one lacks, and can choose the wrong order."], "caution": "Some of these results are doubtful; see the notes after them.", "values": {"plasma_frequency_eV": 0.35, "rms_fermi_velocity_1e5_m_per_s": 1.44, "resistivity_times_mean_free_path_1e-16_ohm_m2": 681, "lowest_plasma_frequency_eV": 0.25, "highest_plasma_frequency_eV": 0.39, "resistivity_times_mean_free_path_along_best_axis_1e-16_ohm_m2": 569, "resistivity_times_mean_free_path_along_worst_axis_1e-16_ohm_m2": null, "spin_polarisation_of_current_percent": 100}, "structure": {"cell": {"a": 4.121, "b": 13.518, "c": 13.643}, "sites": [["Ba", "4c", 0, 0.1122, 0.25], ["Np", "8f", 0, 0.3672, 0.0661], ["S", "4a", 0, 0, 0], ["S", "4c", 0, 0.4442, 0.25], ["S", "8f", 0, 0.2659, 0.6131]], "relaxed_in": "r²SCAN+rVV10", "starting_structure": "a calculated one from the Alexandria database"}, "ground_state": {"method": "r²SCAN+rVV10", "program": "dft", "energy_above_hull_meV_per_atom": 26, "magnetic_order": "ferromagnetic", "kind_of_order_is_decided_in_this_method": false}, "notes_on_the_results": {"notes": ["The plasma frequency is 0.39 eV along b, 0.39 along a and 0.25 along c, with a root mean square of 0.35.", "The resistivity times λ is 569 × 10⁻¹⁶ Ω m² along b, 583 along a and 1100 along c, with a harmonic mean of 681. A product of over 999 isn't given as a value, since it is only rough, and the k-mesh's noise can make it far too low.", "The mean plasma frequency is 0.35 eV for the majority spin and 0.00 eV for the minority spin, which add in squares. In these sums the two spins have 0.06 and 0.00 states per eV and atom. With one relaxation time, the current's spin polarisation is 100%, in favour of the majority spin.", "In this method it has few carriers, whose number rests on a slight overlap of the bands, so these figures are only rough.", "The remaining notes are on the crystal's structure and ground state.", "The magnetic order is undecided, since the lowest states are too close to rank with confidence.", "The ground state's bands, in r²SCAN+rVV10, touch or overlap only slightly, and that functional can close a real gap.", "Spin–orbit coupling takes the ground state's density of states at the Fermi level from 0.07 to 0.15 per eV per atom."]}, "run_times": {"this_property": ["r²SCAN+rVV10 single point with band energies, 5 runs (14 atoms, 240 k-points, spin-polarised): from 57 s (bands at 50 k-points) to 5.2 min (bands at 320 k-points) on 16 vCPUs, summing to 16 min.", "BoltzTraP2, band interpolation and Boltzmann transport, 3 runs (14 atoms, 10 bands): from 2 s (50 irreducible k-points) to 2 s (258 irreducible k-points) on 4 vCPUs, summing to 6 s.", "Together these used 4.3 vCPU-hours."]}}